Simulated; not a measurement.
{"formula": "Ca5Mg2Ni2", "space_group": "Cmce", "property": "orbital make-up of the electronic states", "method": {"name": "r²SCAN, with Löwdin's projections of the states", "program": "our DFT code", "known_error": "In our tests on 61 crystals, our DFT code and VASP agreed within 0.05 eV on a centre and 1 point on a share nine times in ten, but another choice of orbitals often changes a share by 10 to 60% of itself, and typically moves a centre by 0.1 eV, or by 0.3 for an early metal's d and 0.7 for a metal's p."}, "notes": ["Our DFT code projects the states on free atoms' orbitals, made orthogonal by Löwdin's method, and our own script averages over energy, so counts and shares are approximate.", "A shell's centre is the mean energy of the middle 80% of its filled states, over all its element's atoms, and its marks are the means around their 10% and 90% points. Its count includes its share of the bonds, so a formally empty shell has one too.", "Energies are from the Fermi level, and states are counted down to −12 eV. A shell may have gaps between its marks, so its centre is a mean and needn't be a level. Weight in a distant band can pull a mark far out, and the centre too.", "Densities of states are of both spins, and are converged to about 5%, except beside narrow peaks and in dips. Those at the Fermi level are averaged over about 0.1 eV, so beside a steep edge they take in its tail.", "The empty d shell of Ca is projected on for the shares, and not for the counts.", "The d shell of Ca is wide enough to take in part of the neighbours' states, so its weight at the Fermi level can be too high."], "caution": "Some of these results are doubtful; see the notes after them.", "structure": {"cell": {"a": 18.265, "b": 7.433, "c": 7.487}, "sites": [["Ca", "4a", 0, 0, 0], ["Ca", "16g", 0.1118, 0.1794, 0.3203], ["Mg", "8d", 0.2298, 0, 0], ["Ni", "8f", 0, 0.1066, 0.608]], "relaxed_in": "r²SCAN", "starting_structure": "a calculated one from the Alexandria database"}, "values": {"filled_shells": {"Ni 3d": {"electrons_per_atom": 9.1, "centre_eV": -1.47, "lower_mark_eV": -2.2, "upper_mark_eV": -0.8}}, "states_at_the_fermi_level_per_eV_per_atom": 0.56, "mean_states_per_eV_per_atom_in_ranges_from_the_fermi_level": {"−1.5 to 0 eV": 1.18, "−0.3 to 0 eV": 0.55, "0 to 0.3 eV": 0.63, "0 to 1.5 eV": 0.71}, "shares_at_the_fermi_level_percent": {"Ca 3d": 45, "Ni 3d": 11, "the rest": 44}, "states_at_the_fermi_level_per_eV_per_atom_of_its_element": {"Ca 3d": 0.45, "Ni 3d": 0.28}}, "ground_state": {"method": "r²SCAN", "program": "our DFT code", "energy_above_hull_meV_per_atom": 106, "magnetic_order": "none"}, "notes_on_the_results": {"notes": ["Within 1.5 eV of the Fermi level the density of states, per eV and atom and averaged over about 0.1 eV, is highest (2.33) at −1.25 eV. It stays above half of that from −1.43 to −0.83 eV. Within 1.5 eV of the Fermi level it is lowest (0.53) at −0.10 eV.", "The rest of the states lies in shells that aren't named, such as most elements' outer s, or in no orbital, as between the atoms. At the Fermi level it is so large that the named shells are a poor description. Most metals' empty p shells aren't projected on, so their neighbours' counts and shares take in part of that weight."]}, "run_times": {"this_property": ["Our DFT code, r²SCAN single point with density of states, 2 runs (18 atoms, 5×5×5 k-mesh, 900-point k-mesh for the density of states): 77 s to 1.8 min each on 16 vCPUs (Intel Xeon).", "Of these, the runs added for the analysis of the shells (methods run: r²SCAN) used 29 vCPU-minutes.", "Of these, the runs added for the analysis of the Fermi level (methods run: r²SCAN) used 21 vCPU-minutes.", "A calculation may also rest on runs that weren't added for it."]}}